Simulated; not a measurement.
{"material": "amorphous As₂₆Se₄₃S₃₁", "nominal_atomic_percent": {"As": 26.0, "S": 31.0, "Se": 43.0}, "how_its_cells_were_made": "A learned potential (a NEP) cooled 6 melts of about 100 atoms (starting temperature 1200 K) at 0.7 K/ps, under 0.3 GPa, and another, PET-MAD, annealed them. VASP, in r²SCAN+rVV10 without spin, then relaxed each glass's atoms and volume at 0 K. The melts were cooled under a load, which was chosen to bring six trial glasses near their measured densities. So fast a quench leaves more disorder than a real glass has, and the composition may really crystallise or unmix.", "cell": "Number 4 of 5. One cell's values scatter about the glass's.", "atoms_in_the_cell": {"As": 26, "S": 31, "Se": 43}, "structure": {"method": "A learned potential's quench, last relaxed in r²SCAN+rVV10 by our DFT code.", "cubic_cell_side_angstrom": 14.145, "positions_angstrom": {"As": [[6.21, 12.42, 7.67], [4.68, 10.22, 5.78], [4.49, 9.09, 0.95], [7.12, 12.97, 4.4], [0.52, 3.59, 10.26], [5.78, 2.32, 7.79], [4.38, 11.33, 12.63], [11.38, 13.2, 13.33], [7.12, 0.45, 10.48], [13.49, 10.9, 7.5], [2.89, 3.53, 6.6], [6.12, 2.88, 3.82], [1.67, 0.67, 9.39], [13.74, 10.25, 4.22], [0.01, 8.76, 10.4], [7.72, 8.71, 10.88], [13.11, 7.01, 5.62], [12.59, 6.82, 1.38], [6.82, 2.26, 13.2], [13.7, 3.31, 6.17], [1.41, 7.64, 2.94], [7.18, 5.75, 1.89], [2.39, 8.2, 12.56], [8.94, 11.56, 12.54], [10.67, 6.72, 13.04], [11.14, 3.98, 3.76]], "S": [[7.39, 0.01, 2.51], [9.07, 11.81, 4.15], [11.76, 9.52, 8.11], [11.11, 11.58, 11.77], [13.98, 13.38, 4.63], [12.7, 12.18, 3.53], [4.73, 5.81, 12.05], [4.4, 1.76, 6.13], [7.66, 5.47, 13.8], [5.59, 1.01, 2.59], [9.2, 5.63, 9.49], [7.15, 2.72, 11.01], [2.59, 2.73, 9.76], [8.5, 9.37, 12.96], [9.12, 2.55, 8.25], [6.59, 10.17, 6.87], [11.03, 5.29, 0.64], [10.8, 3.03, 7.25], [0.28, 9.46, 2.17], [1.41, 2.04, 5.86], [13.17, 12.55, 9.04], [0.26, 6.39, 0.02], [11.02, 1.06, 2.33], [0.77, 9.71, 12.34], [5.18, 0.51, 9.08], [6.39, 6.78, 12.88], [11.16, 1.75, 4.27], [11.87, 8.38, 14.08], [9.71, 11.64, 6.05], [12.57, 1.72, 1.15], [0.29, 2.5, 12.3]], "Se": [[11.01, 13.04, 8.82], [0.52, 5.06, 7.38], [2.86, 12.03, 10.93], [1.24, 7.92, 5.34], [3.95, 12.23, 6.85], [1.22, 9.98, 8.64], [10.77, 13.61, 6.56], [13.54, 4.25, 3.89], [7.8, 1.43, 6.8], [9.71, 7.7, 9.86], [10.36, 4.81, 5.92], [1.81, 13.23, 3.66], [3.74, 8.42, 3.13], [13.59, 1.65, 9.29], [1.12, 4.56, 0.98], [6.23, 11.72, 9.99], [2.92, 10.83, 0.4], [2.03, 3.4, 13.32], [3.3, 5.05, 4.66], [1.66, 7.02, 10.56], [11.83, 8.85, 4.57], [5.1, 5.21, 9.98], [9.13, 1.98, 13.9], [1.72, 14.0, 11.67], [4.12, 3.8, 2.86], [7.99, 3.56, 2.35], [9.1, 6.98, 2.75], [1.83, 0.83, 2.06], [4.32, 9.25, 11.42], [6.21, 14.12, 12.63], [0.01, 0.21, 0.74], [6.26, 6.65, 5.14], [5.25, 11.54, 3.53], [6.38, 10.38, 1.8], [5.41, 7.19, 8.65], [12.71, 7.53, 8.0], [10.26, 4.37, 11.11], [9.76, 12.14, 0.62], [12.19, 5.6, 11.46], [7.81, 8.21, 4.32], [8.37, 10.71, 9.66], [10.07, 0.78, 12.11], [7.03, 6.07, 7.3]]}}, "density": {"method": "The volume that VASP's r²SCAN+rVV10 gave after the learned potential's quench.", "known_error": "It was about 4% under the measured density in 32 chalcogenide glasses and films.", "g_per_cm3": 3.72}, "thermal_conductivity": {"method": "Calculated by the harmonic theory of Allen and Feldman, in r²SCAN+rVV10 without spin, by our plane-wave PAW DFT code. That relaxed the cell's atoms again at its volume, to 0.003 eV/Å, and found its force constants by perturbation theory, at 300 eV and Γ. They were interpolated to 4×4×4 wavevectors, with the long-ranged forces of the Born charges. A mode's diffusivity sums its couplings to the others by the heat flux, and we gave that sum's delta function a Gaussian's standard deviation of 0.46 meV, which is four spacings of the lower half of the modes. The modes have Bose–Einstein statistics, and the structure is frozen at every temperature. Anharmonicity, the long free paths of sound waves, any electrons' heat and a film's interfaces are left out.", "known_error": "It usually reads low, and it failed its check on changes. For about 35 chalcogenide glasses and films at room temperature, it gave a median of about 0.75 of the measured value, and 0.6 to 1.15 for eight in ten. Most bulk selenides read about 0.7, as did Ge₂Sb₂Te₅, the best-measured film, while one laboratory's films and two Te-rich glasses mostly read high. It followed the changes among bulk Ge–Ga–Se glasses, but among like tellurides it did worse than assuming none. Other temperatures are unchecked, and many such glasses soften or crystallise below 600 K.", "at_300_k_w_per_m_k": 0.132, "along_x_y_and_z_at_300_k_w_per_m_k": [0.112, 0.13, 0.155], "by_temperature_w_per_m_k": {"100 K": 0.12, "150 K": 0.127, "200 K": 0.13, "250 K": 0.131, "300 K": 0.132, "400 K": 0.133, "500 K": 0.133, "600 K": 0.134}}, "dielectric_response": {"method": "Perturbation theory in r²SCAN+rVV10 by our DFT code, on one shifted k-point, with the ions' part from the harmonic modes at Γ. One soft mode can dominate that part in a cell.", "known_error": "These weren't checked against measurements, and defect levels in a quenched cell's gap can inflate them. In 99 chalcogenide cells the electronic constant was a median 6% above that of a method in VASP, and the static one 9%.", "electronic_dielectric_constant": 7.17, "static_dielectric_constant": 11.0, "mean_born_charges_e": {"As": 1.99, "S": -0.88, "Se": -0.57}}, "notes_on_the_results": {"remarks": ["One melt gave no relaxation. The relaxation stalled."]}, "run_times": ["r²SCAN+rVV10 relaxation, perturbation theory with a field and Allen–Feldman sums in our DFT code (100 atoms): 939 s on 16 vCPUs (AMD EPYC)."]}